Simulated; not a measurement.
{"formula": "Sr5Mn3O12F", "space_group": "P6_3/m", "property": "Bader charges", "method": {"name": "r²SCAN+U (U = 1.7 eV on Mn), with Bader's analysis of the density", "program": "our DFT code", "known_error": "In our tests on over 100 crystals, our DFT code's and VASP's mean charges of an element differed by 0.01 e in the median, and by about 0.3 e at most, in perchlorates, where our DFT code's match a calculation with all the electrons."}, "notes": ["A Bader charge is not an oxidation state: in a salt it's usually smaller, and in an alloy it also counts how the atoms share the space.", "Our own script averages the atoms' charges, and gives any maximum of the density on a bond between two like atoms of a non-metal or metalloid to those atoms.", "The remaining notes are on the crystal's structure and ground state.", "In our tests on oxides, the gap in r²SCAN with a U missed measured ones by 0.5 eV on average, and was about as often too wide as too narrow.", "r²SCAN+U can choose the wrong magnetic order, or give one to a crystal that really has none."], "caution": "The crystal's structure or ground state is in some doubt; see the notes after the results.", "values": {"mean_charges_e": {"Sr": 1.67, "Mn": 1.95, "O": -1.11, "F": -0.86}, "mean_basin_volumes_Å3": {"Sr": 16.9, "Mn": 7.7, "O": 15.9, "F": 19.0}}, "structure": {"cell": {"a": 9.925, "c": 7.433}, "sites": [["Sr", "4f", "1/3", "2/3", 0.0017], ["Sr", "6h", 0.2508, 0.011, 0.25], ["Mn", "6h", 0.0304, 0.6321, 0.25], ["O", "6h", 0.126, 0.5307, 0.25], ["O", "6h", 0.482, 0.3169, 0.25], ["O", "12i", 0.0934, 0.7506, 0.0695], ["F", "2a", 0, 0, 0.25]], "relaxed_in": "r²SCAN+U (U = 1.7 eV on Mn)", "starting_structure": "a guess, made by putting other elements into another crystal's structure, and relaxing or resizing it with learned potentials"}, "ground_state": {"method": "r²SCAN+U", "program": "our DFT code", "energy_above_hull_meV_per_atom": 4, "magnetic_order": "ferromagnetic", "kind_of_order_is_decided_in_this_method": false}, "notes_on_the_results": {"notes": ["The remaining notes are on the crystal's structure and ground state.", "The magnetic order is undecided, since the lowest states are too close to rank with confidence.", "The gap depends on the order: in r²SCAN+U and on the same k-points, another state, with opposed spins and no net moment, has a gap that is 0.07 eV wider."]}, "run_times": {"this_property": ["Our DFT code, r²SCAN+U single point with Bader charges (42 atoms, 80 k-points, spin-polarised): 58 s on 16 vCPUs (AMD EPYC)."]}}